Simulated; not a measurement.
{"property": "adsorption energy", "adsorbate": "N", "adsorbate_name": "nitrogen atom", "adsorbate_formula": "N", "surface": "TiN(111), with a full layer of F in the places of the next N", "series": ["Adsorption of single atoms on TiN(111), with a full layer of F in the places of the next N, changing the element", "Adsorption of NHx on TiN(111), with a full layer of F in the places of the next N, changing the number of H", "Adsorption of N on TiN(111), changing how the surface is ended"], "definition": "The energy of the slab with one adsorbate, less those of the relaxed clean slab and the free adsorbate, so that a negative one means binding. It has no zero-point, thermal or spin–orbit term.", "method": "Plane-wave PAW DFT, with a dipole correction and Gaussian smearing of 0.2 eV, extrapolated to none. r²SCAN+rVV10 relaxed the slabs at a cutoff of 570 eV with a shifted 2×2 mesh, and their energies are single points with a shifted 3×3 mesh. rev-vdW-DF2, vdW-DF2 and RPBE each relaxed the lowest structure and its references again, with no search of its own (so a looser form may be lower in it) and with the slab scaled to its own lattice, at 510 eV (570 for vdW-DF2). The free adsorbate is in a box, at Γ with 0.01 eV of smearing. The DFT code's cutoffs are the middle of a smooth edge, and its single points have its search for lower electronic states. The slab's runs have no spin, and that with the adsorbate was tested for a magnetic state.", "slab": "The slab was cut from the bulk crystal, with 7 atomic layers, of which 4 are Ti. The lowest 3 are held at the bulk's places. A held layer of O covers its back. Its cell has 48 Ti, 36 N, 12 F and 12 O, and one adsorbate on one side, which is 1.08 per nm².", "search": "The learned potential PET-MAD with D3 and another learned potential proposed poses from 128 starts and 8 further moves. DFT took a few steps in 9 trials, and went on to relax 3. The search didn't look for reactions with the surface or for sites beneath it, which may lie lower. Starts were put in contact, so a barrier may lie between the gas and a structure here.", "known_errors": "This sort of face wasn't checked against measurements. On others r²SCAN+rVV10 mostly bound small adsorbates too strongly, with mean errors of 23% for atoms, radicals and CO on bare metals, 31% for other molecules there and 41% on bare conducting compounds. Against the RPA on its own structures, on Cu, Ru, Mo and TiN, r²SCAN+rVV10 bound molecules more strongly by 0.42 eV on average (44%, in 38 cases), and atoms and radicals by 0.45 eV (12%, in 17). rev-vdW-DF2 did so by 21% and 13%. In 70 random cases, two searches that were at least as thorough as this one differed by over 0.05 eV in five (by up to 1.2 eV, or about 50%), and in a sixth only one of them found a minimum with the molecule whole. So a lower structure is missed in a few per cent or more. In 25 cases, 1.3 to 2 times the area moved the energy by 0.02 eV on average (1%), and 0.19 at most. On ten metallic faces two more held layers moved CO's and O's energies by 0.06 eV on average (2%), and by 0.13 at most.", "notes": ["The full, ordered layer is an idealised ending."], "adsorption_energy_eV": {"r²SCAN+rVV10": -5.28, "rev-vdW-DF2": -5.38, "vdW-DF2": -6.13, "RPBE": -5.53}, "the_same_from_half_of_N2_eV": {"r²SCAN+rVV10": -0.49, "rev-vdW-DF2": -0.22, "vdW-DF2": -1.02, "RPBE": -0.47}, "in_r²SCAN+rVV10": {"geometry": {"about": "A bond here is a distance within 0.4 Å of the sum of two covalent radii, or 0.3 Å with H.", "binding": "It is bonded to 3 Ti of the surface, in a hollow with no atom of the next layer beneath it. Within the slab 3 Ti–N and 2 Ti–F bonds opened.", "bonds_to_the_surface": {"adsorbate N to surface Ti (which had 3 F and 3 N among its neighbours)": {"ang": [1.74, 2.0, 2.0], "bond_index_ICOBI": [1.57, 0.66, 0.66]}}, "height_of_its_lowest_N_over_the_outermost_F_ang": -0.13, "largest_move_in_the_slab_but_for_H_ang": {"F": 2.86}, "shortest_distance_to_its_periodic_images_ang": 10.35}, "parts_of_the_energy_eV": {"straining_the_slab": 3.73, "joining_the_two_in_those_shapes": -9.01}, "rVV10's_term_within_the_whole_eV": 0.05, "bader_charges_e": {"net_on_the_adsorbate's_atoms": -1.45, "at_its_closest_bonds_before_and_after": {"surface Ti (which had 3 F and 3 N among its neighbours)": [1.8, 2.12]}}, "work_function_clean_and_covered_eV": [4.33, 4.47], "d_band_centre_of_the_clean_site_from_the_fermi_level_eV": {"Ti": 0.64}, "moments_muB": {"free_adsorbate": 3.0, "clean_slab": 0.0, "slab_with_the_adsorbate": 0.0, "of_which_on_the_adsorbate_by_hirshfeld": 0.0}, "vibrations": {"about": "Harmonic and unscaled. The slab is fixed but for atoms bonded to the adsorbate (unless 6.5 or more times as heavy as their partner), so some modes are partly the slab's. The zero-point change is with all of it fixed. The adsorbed list has only modes with over 12% of their kinetic energy on the adsorbate. Modes against the surface are rough, and those under 100 cm⁻¹ aren't listed.", "adsorbed_per_cm": [813], "change_of_zero_point_energy_on_adsorption_eV": 0.1}, "other_relaxed_structures": [{"binding": "It is bonded to 3 Ti of the surface, in a hollow with no atom of the next layer beneath it. Within the slab 5 Ti–F bonds opened and 3 Ti–F bonds formed.", "closest_bonds": ["adsorbate N to surface Ti (which had 3 F and 3 N among its neighbours), 1.90 Å", "adsorbate N to surface Ti (which had 3 F and 3 N among its neighbours), 1.91 Å"], "energy_from_the_same_zero_eV": -5.19}], "structure": {"about": "In Å, from the slab's nearest atom, with z along the outward normal.", "cell_ang": [[10.347, 0.0, 0.0], [-5.174, 8.961, 0.0], [0.0, 0.0, 26.0]], "adsorbate": ["N -0.80 -1.39 -0.68"], "nearest_atoms_of_the_slab": ["Ti 0.00 0.00 0.00", "Ti 0.07 -2.67 -1.95", "Ti -2.34 -1.27 -1.95", "F -0.03 -0.04 1.76", "N -1.63 -2.82 -3.08", "F -0.76 -4.35 -0.81", "F -3.39 -2.83 -0.81", "F 1.86 -2.83 -0.74", "F -3.38 0.19 -0.74", "N 0.98 -1.35 -3.13", "N -1.66 0.17 -3.13", "F 1.85 0.16 -0.69", "F -0.78 1.68 -0.69", "Ti -0.75 -1.29 -4.28", "Ti -2.51 -4.35 -2.00", "Ti 2.65 -1.37 -2.05", "Ti -2.51 1.60 -2.05", "N 0.96 1.67 -3.12"]}}, "as_the_other_functionals_relaxed_it": {"rev-vdW-DF2": {"lattice_longer_by_percent": 0.1, "bond_from_its_N_to_Ti_ang": 1.75}, "vdW-DF2": {"lattice_longer_by_percent": 2.5, "bond_from_its_N_to_Ti_ang": 1.78}, "RPBE": {"lattice_longer_by_percent": 1.2, "bond_from_its_N_to_Ti_ang": 1.76}}, "orbital_levels_from_the_vacuum_eV": {"about": "An empty level within 1.2 eV of the vacuum is left out.", "r²SCAN+rVV10": {"free_adsorbate": {"highest_filled": -8.85, "lowest_empty": -3.11}}}, "runs_below": "They are those on the slab with its adsorbate, and any that ran out of memory. The references' had like inputs, and are left out with their warnings. The first steps were stopped after six on purpose, which the DFT code can call a failure.", "run_times": ["relaxations with a learned potential, and not DFT (109 atoms): 8 s on one shared H100.", "search for poses with the learned potential PET-MAD-S 1.6.0 and D3 (109 atoms): 711 s on 16 vCPUs (AMD EPYC).", "r²SCAN+rVV10 first steps from several poses in the DFT code, 3 runs (109 atoms): 154 to 797 s each on 8 vCPUs (AMD EPYC).", "r²SCAN+rVV10 relaxation (109 atoms): 77 s on 8 vCPUs (AMD EPYC).", "r²SCAN+rVV10 forces at displaced structures, for vibrations, in the DFT code (109 atoms): 2,249 s on 8 vCPUs (Intel Xeon).", "r²SCAN+rVV10 single point (109 atoms): 1,937 s on 16 vCPUs (Intel Xeon).", "r²SCAN+rVV10 single point (109 atoms): 479 s on 8 vCPUs (Intel Xeon).", "rev-vdW-DF2 relaxation (109 atoms): 159 s on 8 vCPUs (Intel Xeon).", "rev-vdW-DF2 single point (109 atoms): 125 s on 8 vCPUs (Intel Xeon).", "vdW-DF2 relaxation (109 atoms): 190 s on 8 vCPUs (Intel Xeon).", "vdW-DF2 single point (109 atoms): 140 s on 8 vCPUs (Intel Xeon).", "RPBE relaxation (109 atoms): 85 s on 8 vCPUs (AMD EPYC).", "RPBE single point (109 atoms): 166 s on 8 vCPUs (Intel Xeon)."]}